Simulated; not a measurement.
{"formula": "Zr12In3Al", "space_group": "P4/mmm", "property": "plasma frequency and Fermi velocity", "method": {"name": "r²SCAN", "program": "The DFT code and BoltzTraP2 26.3.1", "known_error": "In our tests on 28 metals, its plasma frequencies missed the measured ones by 13% in the median and were mostly too high, most of all in the magnets Fe and FeSn, at 1.7 and 2.6 times the measured."}, "notes": ["BoltzTraP2 interpolated the bands from 1012 irreducible k-points. The sums over the Fermi surface are at 300 K, without spin–orbit coupling. The plasma frequency is Drude's, unscreened. All electrons are taken to have one mean free path λ, which isn't calculated. Correlations that make electrons heavier are left out."], "values": {"plasma_frequency_eV": 3.31, "rms_fermi_velocity_1e5_m_per_s": 3.67, "resistivity_times_mean_free_path_1e-16_ohm_m2": 17.1, "lowest_plasma_frequency_eV": 3.17, "highest_plasma_frequency_eV": 3.37, "resistivity_times_mean_free_path_along_best_axis_1e-16_ohm_m2": 16.3, "resistivity_times_mean_free_path_along_worst_axis_1e-16_ohm_m2": 19.0}, "structure": {"cell": {"a": 4.445, "c": 17.762}, "sites": [["Zr", "1a", 0, 0, 0], ["Zr", "1b", 0, 0, 0.5], ["Zr", "2g", 0, 0, 0.2524], ["Zr", "4i", 0, 0.5, 0.1262], ["Zr", "4i", 0, 0.5, 0.3796], ["In", "1c", 0.5, 0.5, 0], ["In", "2h", 0.5, 0.5, 0.2524], ["Al", "1d", 0.5, 0.5, 0.5]], "relaxed_in": "r²SCAN", "starting_structure": "a calculated one from the Alexandria database"}, "ground_state": {"method": "r²SCAN", "program": "dft", "energy_above_hull_meV_per_atom": 1, "magnetic_order": "none"}, "notes_on_the_results": {"notes": ["The plasma frequency is 3.37 eV in the ab plane and 3.17 along c, with a root mean square of 3.31. On their own k-mesh, these sums have 0.68 states per eV and atom at the Fermi level.", "The resistivity times λ is 16.3 × 10⁻¹⁶ Ω m² in the ab plane and 19.0 along c, with a harmonic mean of 17.1."]}, "run_times": {"this_property": ["r²SCAN single point with band energies, 9 runs (16 atoms, 243 k-points): from 11 s (bands at 40 k-points) to 72 s (bands at 1,012 k-points) on 16 vCPUs, summing to 5.5 min.", "BoltzTraP2, band interpolation and Boltzmann transport, 5 runs (16 atoms): from 3 s (13 bands, 40 irreducible k-points) to 10 s (14 bands, 1,012 irreducible k-points) on 4 vCPUs (AMD EPYC), summing to 23 s.", "Together these used 90 vCPU-minutes."]}}